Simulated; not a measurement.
{"formula": "TlCrTiCl6", "space_group": "C2/c", "property": "magnetocrystalline anisotropy and orbital moments", "method": {"name": "r²SCAN with spin–orbit coupling, in the projected form, by second variation", "program": "dft", "known_error": "Our tests hardly cover such a crystal, and so don't give its error. r²SCAN has no unique form for spins that can tilt. On 60 random magnets with small cells, in the DFT code but with older PAW data and coarser k-meshes, the spin–orbit part in its multicollinear form, which we trust less, differed from the projected form's by a median of 21%, and had the other sign for 6. In the projected form, second variation came within 10% of self-consistent runs for 56 of the 58 of those that had both."}, "notes": ["These values belong to the calculated collinear order, which may well not be the real one, and another order would have others.", "The anisotropy field is 2K/M, the magnetic hardness is √(K/μ₀M²), and the bound on the energy product is for a coercivity as large as that field.", "With so heavy an element, second variation can be a third off a self-consistent result.", "The remaining notes are on the crystal's structure and ground state.", "In our tests on five chlorides and bromides, the gap in r²SCAN with a U was up to 1.5 eV too narrow.", "r²SCAN+U+rVV10 can choose the wrong magnetic order, or give one to a crystal that really has none.", "With a U, an order of the d orbitals can distort a crystal far more than it really does."], "caution": "Some of these results are doubtful; see the notes after them.", "structure": {"cell": {"a": 6.637, "b": 10.809, "c": 13.805, "beta": 92.69}, "sites": [["Tl", "4a", 0, 0, 0], ["Cr", "4e", 0, 0.3233, 0.25], ["Ti", "4e", 0, 0.6622, 0.25], ["Cl", "8f", 0.1238, 0.4865, 0.3534], ["Cl", "8f", 0.1686, 0.2036, 0.862], ["Cl", "8f", 0.1881, 0.1686, 0.3427]], "relaxed_in": "r²SCAN+U+rVV10 (U = 1 eV on Cr and 1.4 eV on Ti)", "starting_structure": "a calculated one from the Alexandria database"}, "values": {"anisotropy_constant_MJ_per_m3": 0.22, "anisotropy_energy_meV_per_magnetic_atom": 0.17, "easy_axis": "[1 0 −0.34]", "hard_axis": "[1 0 0.65]", "direction_is_clear_of_the_known_error": null, "anisotropy_field_T": 2.3, "magnetic_hardness_parameter": 2.23, "bound_on_the_energy_product_kJ_per_m3": 11, "spin_magnetisation_T": 0.24, "orbital_moments_μB": {"spins along [1 0 −0.34]": {"Cr": -0.028, "Ti": -0.02}, "spins along b": {"Cr": -0.012, "Ti": -0.01}}}, "ground_state": {"method": "r²SCAN+U+rVV10", "program": "dft", "energy_above_hull_meV_per_atom": 28, "magnetic_order": "ferromagnetic", "kind_of_order_is_decided_in_this_method": false}, "notes_on_the_results": {"notes": ["These values may be far off, even in sign, since it is an insulator whose Cr has 4 of one spin's d orbitals, and none of the other's, over 80% full.", "Spin–orbit coupling is added to the collinear state by second variation. In r²SCAN the spin moments within atomic spheres are Cr 3.41, Ti 0.85 μB. This calculation leaves out the U, so its moments and gap differ from the ground state's. The magnetic atoms are taken to be those of Cr and Ti. Without spin–orbit coupling, and on a rough k-mesh, the gap is about 0.6 eV.", "The easiest direction comes out as [1 0 −0.34]. Spins along b cost 0.169 meV per magnetic atom more, and along [1 0 0.65], the hardest, 0.204. The barrier between the first two is K = 0.219 MJ/m³. In our tests on insulators semilocal functionals have missed by as much as this K, so which direction is easiest is in some doubt.", "In meV per magnetic atom, the energy along b less that along [1 0 −0.34] is made of +0.172 from spin–orbit coupling in second variation and −0.003 from the dipolar fields between the atoms (without a sample's shape). Half the change in each element's spin–orbit energy is Tl −0.002, Cr +0.181, Ti +0.008, Cl −0.014. That splits what two elements cause together equally between them, and would add up to the first part if second order were exact.", "Orbital moments are means over a site's atoms, projected on orthogonalised (Löwdin) atomic orbitals, in second variation, and positive where parallel to the atom's spin.", "The dipolar part is summed over the spin density of the run without spin–orbit coupling. It leaves out each atom's field on itself, taking an atom to be all the points that lie nearest to it. With touching spheres as the atoms, it would be +0.001 meV per magnetic atom, in place of −0.003.", "In its projected form, r²SCAN sees the spin density only along the direction that is being tested, so a tilt of the spins away from that direction has no exchange field.", "The finest k-mesh has 240 points, with a smearing of 0.05 eV. The directions are compared by their free energies at that smearing. The PAW data and the cutoff, of 528 eV, are the defaults of the DFT code.", "The anisotropy is for 0 K, and includes the dipolar energy. We haven't tested the orbital moments against measurements. The anisotropy belongs to the distorted crystal, and can be quite different in space group P-31c, with which the relaxation began.", "The remaining notes are on the crystal's structure and ground state.", "The crystal's relaxation began in space group P-31c with 18 atoms in the primitive cell, and didn't keep that symmetry.", "The magnetic order is undecided, since the lowest states are too close to rank with confidence.", "The gap depends on the order: in r²SCAN+U+rVV10 and on the same k-points, another state, with opposed spins and no net moment, has a gap that is 0.11 eV wider."]}, "run_times": {"this_property": ["r²SCAN single point, 2 runs (18 atoms, 30 k-points, spin-polarised): 84 to 91 s each on 4 vCPUs (Intel Xeon).", "NumPy and SciPy, dipolar sum over the spin density: 47 s on 4 vCPUs (Intel Xeon).", "r²SCAN single point with force-theorem magnetic anisotropy, continued from the converged state, 2 runs (18 atoms, 30 k-points, spin-polarised): 5.7 min and 11 min (240-point k-mesh for the non-self-consistent bands) on 4 vCPUs (Intel Xeon).", "Together these used 80 vCPU-minutes."]}}